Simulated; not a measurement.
{"about": "The threshold displacement energy is the least kinetic energy that one atom of a crystal has to be given for a defect to be left behind. It decides which ions and electrons damage the crystal in plasma etching, ion implantation and electron microscopy, and it depends strongly on the direction of the kick.", "case": "Al, bonded to 6 F, in AlF3 (α-AlF₃ structure), kicked in one direction (random direction 3, along [1 −0.81 −0.19 0.09], 38° from pointing at a bonded neighbour)", "series": ["Displacing Al, bonded to 6 F, in AlF3 (α-AlF₃ structure), as the kick's direction (indexed in hexagonal axes) changes", "Displacing an atom A, bonded to 6 X, in crystals AX3 of the α-AlF₃ structure, with the kick's direction fixed (random direction 3, along [1 −0.81 −0.19 0.09], 38° from pointing at a bonded neighbour), as the crystal changes"], "method": "Born–Oppenheimer molecular dynamics in r²SCAN, in VASP (plane waves to 450 eV, the PAW files Al_GW, F_GW_new, the Γ point alone, no spin, and Gaussian smearing of 0.1 eV), in a cell of 176 atoms at the lattice constants of r²SCAN. One atom of the relaxed crystal is given the kick, and our own velocity Verlet integrator moves the atoms on VASP's forces. Friction on the half of the atoms that lie farthest from the kick stands in for the rest of the crystal. A trajectory ends once every atom is back on a site of its own element, though not necessarily its first one, or once the damage has stopped changing. What is left is then relaxed, and counts as damage if an atom is still out of place and the cell lies over 0.5 eV above the perfect one. The kick is raised in strides of 20%, or more while no atom gets far, and the first stride that leaves damage is halved. Where an atom first went over 1.8 bonds and came back, at under two thirds of the threshold, the kicks 9.5% on either side are tried too.", "limits": "The nuclei are classical and start at rest, with no thermal or zero-point motion, which would blur the threshold. The electrons stay in their lowest state without spin, so excited states and doping play no part. The cell as a whole is neutral, though a vacancy and an interstitial in it can take opposite charges. Damage counts as lasting if it's still there at the end, however small the barrier to its healing, so much of it may not survive at room temperature. A stronger kick doesn't always leave more damage, and a narrow window of damage can be missed between the kicks that were tried, or below them.", "tests_of_the_method": "The cell's size, the friction and the rules for ending a trajectory were tested without DFT, on 180 thresholds in eight classical models of Si, diamond, SiC, GaN, CdTe, quartz and MgO, against longer runs in cells of about 4,000 atoms with no friction, and with the damage relaxed in both. Of the thresholds for any damage, 60% were the same and 86% within 20%, but 8% differed by over a factor of 1.5, and those for a vacancy and an interstitial did about as well. In the same models a search in steps of 9.5% found a lower window of damage in a tenth of the cases, a median 30% lower. The PAW files' errors at short range are from two free atoms' energy in r²SCAN, in VASP at 400 eV, less that with all electrons, in PySCF. Of 24 relaxed vacancy–interstitial pairs that were drawn at random (in Al2O3, AlN, GaAs, Ge, MgO, Si3N4, SiC, SiGe, SiO2), and run for 0.5 ps at about 250 K, 24 lasted. ", "lab_check": "In crystals of this sort these thresholds haven't been checked against measurements. In oxides, the same method's least thresholds for O came out 60% and 72% under two measured ones.", "crystal_in_r²SCAN": {"name": "AlF3 (α-AlF₃ structure)", "axes_in_which_directions_are_indexed_Å": {"a": [4.844, 0.0, 0.0], "b": [-2.422, 4.195, 0.0], "c": [0.0, 0.0, 12.475]}, "volume_per_atom_Å³": 10.56, "masses_Da": {"Al": 26.98, "F": 19.0}, "shortest_distance_between_the_supercell's_images_Å": 12.9, "the_struck_atom's_bonds_Å": {"F": [1.8, 1.8, 1.8, 1.8, 1.8, 1.8]}, "the_struck_atom's_Bader_charge": 2.58, "mean_Bader_charges": {"Al": 2.58, "F": -0.86}}, "direction": {"name": "random direction 3, along [1 −0.81 −0.19 0.09], 38° from pointing at a bonded neighbour", "unit_vector": [0.932, -0.331, 0.146], "atoms_near_its_line": [{"element": "F", "ahead_Å": 0.11, "aside_Å": 1.8}, {"element": "F", "ahead_Å": 1.08, "aside_Å": 1.44}, {"element": "F", "ahead_Å": 1.43, "aside_Å": 1.09}, {"element": "Al", "ahead_Å": 3.02, "aside_Å": 1.73}, {"element": "F", "ahead_Å": 3.43, "aside_Å": 1.01}, {"element": "F", "ahead_Å": 3.75, "aside_Å": 1.75}, {"element": "F", "ahead_Å": 4.41, "aside_Å": 1.71}, {"element": "Al", "ahead_Å": 4.52, "aside_Å": 1.75}]}, "threshold_displacement_energy_in_r²SCAN": {"for_any_lasting_damage": {"eV": 41.0, "between_eV": [39.1, 42.8]}, "for_a_vacancy_and_an_interstitial": {"eV": 41.0, "between_eV": [39.1, 42.8]}, "about": "Each is the middle of the two kicks that it lies between. The second needs an empty site: one that is left over when as many sites as possible are each given an atom of their own, within 0.8 of their shortest bond, or 0.65 for an atom of another element that has a nearer site. In this open network, an atom with up to four neighbours also fills its first site while it keeps half of them, and has no bond to its own element. And a left-over site with up to four neighbours counts as empty only if the changes in all the atoms' coordination numbers, taken without sign and with 2 more for each bond between anions, add up to more than its own number of neighbours. Otherwise the network is taken to have only switched bonds. The second is usually sought up to three times the first, or 153 eV. The first also counts switched bonds and swapped atoms, if they cost over 0.5 eV. Either counts damage among any of the crystal's elements, and not only the struck one."}, "kicks_tried_in_r²SCAN": [{"kick_eV": 11.9, "outcome": "no damage: the crystal healed", "farthest_move_of_the_struck_atom_Å": 1.26, "most_kinetic_energy_of_another_atom_eV": 2.7, "fs": 121, "steps": 41, "drift_in_energy_as_percent_of_the_kick": 1.0}, {"kick_eV": 14.3, "outcome": "no damage: the crystal healed", "farthest_move_of_the_struck_atom_Å": 1.52, "most_kinetic_energy_of_another_atom_eV": 3.3, "fs": 120, "steps": 43, "drift_in_energy_as_percent_of_the_kick": 0.5}, {"kick_eV": 17.2, "outcome": "no damage: the crystal healed", "farthest_move_of_the_struck_atom_Å": 1.79, "most_kinetic_energy_of_another_atom_eV": 3.8, "fs": 111, "steps": 44, "drift_in_energy_as_percent_of_the_kick": 0.4}, {"kick_eV": 20.6, "outcome": "no damage: the crystal healed", "farthest_move_of_the_struck_atom_Å": 2.03, "most_kinetic_energy_of_another_atom_eV": 4.4, "fs": 118, "steps": 51, "drift_in_energy_as_percent_of_the_kick": 0.1}, {"kick_eV": 24.8, "outcome": "no damage: the crystal healed", "farthest_move_of_the_struck_atom_Å": 2.65, "most_kinetic_energy_of_another_atom_eV": 5.1, "fs": 248, "steps": 88, "drift_in_energy_as_percent_of_the_kick": 0.3}, {"kick_eV": 29.7, "outcome": "no damage: the crystal healed", "farthest_move_of_the_struck_atom_Å": 3.01, "most_kinetic_energy_of_another_atom_eV": 5.6, "fs": 251, "steps": 93, "drift_in_energy_as_percent_of_the_kick": -0.1}, {"kick_eV": 35.7, "outcome": "no damage: the crystal healed", "farthest_move_of_the_struck_atom_Å": 3.77, "most_kinetic_energy_of_another_atom_eV": 6.3, "fs": 357, "steps": 125, "drift_in_energy_as_percent_of_the_kick": 0.0}, {"kick_eV": 39.1, "outcome": "no damage: the crystal healed", "farthest_move_of_the_struck_atom_Å": 3.78, "most_kinetic_energy_of_another_atom_eV": 6.5, "fs": 360, "steps": 135, "drift_in_energy_as_percent_of_the_kick": -0.1}, {"kick_eV": 42.8, "outcome": "damage (empty sites: 1 F; atoms between sites or sharing one: 1 F; atoms that are shifted, but keep their neighbours: 1 F)", "farthest_move_of_the_struck_atom_Å": 3.65, "most_kinetic_energy_of_another_atom_eV": 6.8, "stored_energy_eV": 5.42, "fs": 523, "steps": 174, "drift_in_energy_as_percent_of_the_kick": -0.4}], "course_of_the_weakest_damaging_kick_in_r²SCAN": {"kick_eV": 42.8, "columns": ["fs", "the struck atom's distance from its site, Å", "its kinetic energy, eV", "the cell's potential energy, eV"], "rows": [[3.22, 0.55, 38.39, 4.31], [5.18, 0.87, 31.76, 9.84], [7.28, 1.16, 26.36, 11.51], [11.25, 1.68, 22.8, 10.86], [16.51, 2.31, 17.29, 17.64], [23.74, 2.94, 10.77, 19.13], [36.14, 3.35, 2.1, 21.83], [55.73, 3.34, 2.12, 25.77], [82.18, 3.65, 0.39, 28.62], [120.06, 3.64, 0.29, 26.55], [182.13, 3.17, 0.66, 20.05], [269.69, 1.58, 1.06, 18.05], [404.63, 0.17, 0.08, 13.17]], "highest_potential_energy": {"eV": 29.43, "as_percent_of_the_kick": 69, "fs": 46.9, "the_struck_atom's_distance_from_its_site_Å": 3.2}, "most_kinetic_energy_of_another_atom": {"element": "F", "eV": 6.8, "fs": 10.4}, "closest_approaches_Å": {"Al–Al": 2.28, "Al–F": 1.27, "F–F": 1.7}, "error_of_the_PAW_files_for_two_free_atoms_that_close_as_percent_of_the_kick": {"Al–F": 0.0}}, "what_it_leaves_in_r²SCAN": {"kick_eV": 42.8, "the_struck_atom_ends": "on its own site, 0.3 Å from its start", "empty_sites": [{"element": "F", "from_the_struck_atom's_site_Å": 4.73}], "atoms_out_of_place": 2, "those_atoms": [{"atom": "another F (number 106)", "moved_Å": 2.61, "nearest_site": "F", "from_that_site_Å": 1.38, "from_the_nearest_empty_site_or_its_periodic_image_Å": 2.61, "neighbours_Å": [["Al", 1.81]]}, {"atom": "another F (number 3)", "moved_Å": 0.85, "nearest_site": "F", "from_that_site_Å": 0.85, "from_the_nearest_empty_site_or_its_periodic_image_Å": 4.15, "neighbours_Å": [["Al", 1.73], ["Al", 1.84]], "note": "It keeps the neighbours that it started with."}], "atoms_that_took_a_like_atom's_site": 0, "stored_energy_eV": 5.42, "stored_as_percent_of_the_kick": 13}, "energies_by_method": {"about": "Single points in VASP, without spin, on the r²SCAN structures from the kick of 42.8 eV, each less the perfect cell's energy in the same method. They show how far the methods agree on the energies behind the threshold, and aren't thresholds themselves.", "potential_energy_of_its_highest_frame": {"r²SCAN": {"eV": 29.43}, "PBEsol": {"eV": 27.83, "percent_over_r²SCAN": -5.4}, "RPBE": {"eV": 28.38, "percent_over_r²SCAN": -3.5}, "HSE06": {"eV": 29.59, "percent_over_r²SCAN": 0.6}, "with_other_settings": {"r²SCAN on four k-points": {"eV": 29.43, "percent_over_r²SCAN": 0.0}}, "the_methods_agree_on_its_sign": true}, "energy_stored_in_the_relaxed_damage": {"r²SCAN": {"eV": 5.42}, "PBEsol": {"eV": 5.22, "percent_over_r²SCAN": -3.6}, "RPBE": {"eV": 5.52, "percent_over_r²SCAN": 1.8}, "HSE06": {"eV": 5.43, "percent_over_r²SCAN": 0.2}, "with_other_settings": {"r²SCAN on four k-points": {"eV": 5.42, "percent_over_r²SCAN": 0.0}}, "the_methods_agree_on_its_sign": true}, "spin": "In r²SCAN, a start from parallel moments on the atoms around the damage finds no lower state with spin."}, "projectiles_from_r²SCAN's_threshold_for_any_damage": {"about": "The least energy with which each could hand a free atom of this element 41.0 eV, in one head-on collision. These aren't a real ion's thresholds: it loses energy on its way in and pushes on several atoms at once, but in a compound can hand on more by way of another element's atom.", "ions_eV": {"H": 295.0, "He": 91.1, "B": 50.2, "F": 42.3, "Ar": 42.6, "As": 52.7, "Xe": 72.5}, "electron_keV": 370.0}, "structures": {"about": "Lengths are in Å, positions are Cartesian, and atoms are counted from 0.", "primitive_cell": {"symbols": ["Al", "Al", "F", "F", "F", "F", "F", "F"], "cell": [[2.422, 1.3984, 4.1584], [-2.422, 1.3984, 4.1584], [0.0, -2.7967, 4.1584]], "positions": [[0.0, 0.0, 6.2376], [0.0, 0.0, 0.0], [-0.4481, -1.3984, 5.198], [1.435, 0.3111, 5.198], [-0.987, 1.0872, 5.198], [0.4481, 1.3984, 7.2772], [-1.435, -0.3111, 7.2772], [0.987, -1.0872, 7.2772]]}, "struck_atom_of_the_primitive_cell": 0, "supercell_in_primitive_vectors": [[0, 3, -2], [-2, 0, 3], [2, 1, 0]], "struck_atom_of_the_supercell": {"number": 0, "starts_at": [-4.844, -2.797, 10.396]}, "supercell_after_the_kick_of_42.8_eV": {"symbols": ["Al", "Al", "F", "F", "F", "F", "F", "F", "Al", "Al", "F", "F", "F", "F", "F", "F", "Al", "Al", "F", "F", "F", "F", "F", "F", "Al", "Al", "F", "F", "F", "F", "F", "F", "Al", "Al", "F", "F", "F", "F", "F", "F", "Al", "Al", "F", "F", "F", "F", "F", "F", "Al", "Al", "F", "F", "F", "F", "F", "F", "Al", "Al", "F", "F", "F", "F", "F", "F", "Al", "Al", "F", "F", "F", "F", "F", "F", "Al", "Al", "F", "F", "F", "F", "F", "F", "Al", "Al", "F", "F", "F", "F", "F", "F", "Al", "Al", "F", "F", "F", "F", "F", "F", "Al", "Al", "F", "F", "F", "F", "F", "F", "Al", "Al", "F", "F", "F", "F", "F", "F", "Al", "Al", "F", "F", "F", "F", "F", "F", "Al", "Al", "F", "F", "F", "F", "F", "F", "Al", "Al", "F", "F", "F", "F", "F", "F", "Al", "Al", "F", "F", "F", "F", "F", "F", "Al", "Al", "F", "F", "F", "F", "F", "F", "Al", "Al", "F", "F", "F", "F", "F", "F", "Al", "Al", "F", "F", "F", "F", "F", "F", "Al", "Al", "F", "F", "F", "F", "F", "F"], "cell": [[-7.2661, 9.7886, 4.1584], [-4.8441, -11.1869, 4.1584], [2.422, 4.1951, 12.4751]], "positions": [[-4.56, -2.95, 10.34], [-4.85, -2.78, 4.18], [-5.32, -4.26, 9.36], [-3.93, -1.96, 8.93], [-6.06, -1.81, 9.54], [-4.27, -1.46, 11.4], [-6.22, -3.16, 11.46], [-4.05, -3.95, 11.85], [-4.83, -5.6, 14.59], [-4.85, -5.62, 8.32], [-5.28, -6.99, 13.53], [-3.33, -5.36, 13.65], [-5.86, -4.54, 13.59], [-4.39, -4.2, 15.62], [-6.28, -5.92, 15.62], [-3.88, -6.71, 15.65], [-7.25, -1.41, 14.54], [-7.24, -1.47, 8.34], [-7.72, -2.81, 13.52], [-5.8, -1.1, 13.5], [-8.23, -0.33, 13.49], [-6.82, 0.0, 15.58], [-8.69, -1.72, 15.6], [-6.26, -2.48, 15.58], [-9.69, 2.82, 14.57], [-9.66, 2.79, 8.33], [-10.03, 1.4, 13.51], [-8.22, 3.26, 13.55], [-10.7, 3.76, 13.47], [-9.26, 4.21, 15.62], [-11.12, 2.49, 15.59], [-8.68, 1.73, 15.58], [-9.69, 0.02, 18.72], [-9.66, 0.0, 12.45], [-10.18, -1.4, 17.69], [-8.26, 0.29, 17.66], [-10.65, 1.1, 17.66], [-9.22, 1.4, 19.76], [-11.13, -0.22, 19.79], [-8.73, -1.09, 19.75], [0.02, 0.03, 6.22], [-0.01, -0.01, 0.02], [-0.45, -1.38, 5.2], [1.43, 0.34, 5.17], [-1.04, 1.09, 5.22], [0.47, 1.43, 7.26], [-1.3, -0.32, 7.35], [1.02, -1.07, 7.23], [-2.4, 1.43, 10.39], [-2.43, 1.45, 4.13], [-2.78, 0.09, 9.29], [-0.94, 1.75, 9.39], [-3.41, 2.52, 9.36], [-1.98, 2.8, 11.46], [-3.84, 1.06, 11.4], [-1.41, 0.33, 11.45], [-2.4, -1.37, 14.58], [-2.47, -1.34, 8.24], [-2.81, -2.8, 13.61], [-0.95, -1.03, 13.54], [-3.39, -0.31, 13.5], [-1.96, 0.04, 15.6], [-3.85, -1.68, 15.61], [-1.41, -2.43, 15.65], [-2.41, -4.19, 18.7], [-2.46, -4.21, 12.54], [-2.87, -5.59, 17.69], [-0.97, -3.89, 17.67], [-3.41, -3.11, 17.67], [-1.97, -2.8, 19.72], [-3.84, -4.48, 19.75], [-1.41, -5.26, 19.75], [-4.83, 5.59, 10.39], [-4.86, 5.6, 4.16], [-5.32, 4.17, 9.39], [-3.42, 5.92, 9.35], [-5.86, 6.67, 9.41], [-4.43, 6.97, 11.48], [-6.29, 5.26, 11.51], [-3.87, 4.5, 11.44], [-4.85, 2.76, 14.54], [-4.84, 2.8, 8.3], [-5.28, 1.39, 13.45], [-3.43, 3.12, 13.52], [-5.87, 3.89, 13.5], [-4.45, 4.2, 15.56], [-6.28, 2.46, 15.57], [-3.86, 1.7, 15.58], [-4.85, -0.02, 18.72], [-4.81, -0.08, 12.42], [-5.3, -1.4, 17.67], [-3.41, 0.3, 17.67], [-5.83, 1.07, 17.67], [-4.37, 1.36, 19.75], [-6.3, -0.31, 19.75], [-3.86, -1.12, 19.74], [-4.85, -2.79, 22.87], [-4.84, -2.79, 16.62], [-5.32, -4.17, 21.82], [-3.43, -2.53, 21.81], [-5.85, -1.7, 21.83], [-4.39, -1.43, 23.93], [-6.3, -3.08, 23.91], [-3.87, -3.89, 23.92], [-7.28, 7.23, 14.74], [-7.27, 6.99, 8.34], [-10.2, 6.14, 14.09], [-6.01, 7.32, 13.48], [-8.39, 7.97, 13.6], [-6.7, 8.54, 15.66], [-8.59, 6.74, 15.79], [-6.32, 5.93, 15.47], [-7.26, 4.17, 18.72], [-7.19, 3.98, 12.32], [-7.71, 2.77, 17.68], [-5.89, 4.53, 17.61], [-8.26, 5.25, 17.71], [-6.81, 5.59, 19.74], [-8.67, 3.85, 19.79], [-6.2, 3.11, 19.68], [-7.27, 1.37, 22.88], [-7.26, 1.38, 16.63], [-7.77, -0.04, 21.86], [-5.96, 1.66, 21.73], [-8.3, 2.47, 21.88], [-6.8, 2.79, 23.89], [-8.69, 1.07, 23.95], [-6.26, 0.31, 23.9], [-0.01, 2.84, 14.6], [0.01, 2.81, 8.31], [-0.5, 1.46, 13.57], [1.42, 3.1, 13.54], [-1.01, 3.91, 13.56], [0.48, 4.24, 15.59], [-1.43, 2.53, 15.65], [0.98, 1.72, 15.62], [-0.01, 0.01, 18.74], [0.0, 0.12, 12.55], [-0.38, -1.42, 17.73], [1.43, 0.32, 17.71], [-1.0, 1.08, 17.7], [0.45, 1.4, 19.78], [-1.43, -0.34, 19.76], [1.05, -1.04, 19.83], [-2.44, 7.01, 14.53], [-2.37, 7.01, 8.3], [-2.9, 5.61, 13.51], [-1.03, 7.34, 13.48], [-3.49, 8.07, 13.54], [-2.01, 8.41, 15.58], [-3.88, 6.67, 15.58], [-1.41, 5.96, 15.52], [-2.44, 4.23, 18.65], [-2.42, 4.21, 12.49], [-2.93, 2.81, 17.65], [-1.11, 4.6, 17.5], [-3.51, 5.3, 17.69], [-1.97, 5.64, 19.69], [-3.73, 3.81, 19.83], [-1.19, 3.26, 19.41], [-4.85, 8.4, 18.71], [-4.87, 8.41, 12.47], [-5.35, 7.04, 17.61], [-3.43, 8.68, 17.66], [-5.82, 9.57, 17.73], [-4.4, 9.78, 19.79], [-6.27, 8.08, 19.76], [-3.87, 7.3, 19.74], [-4.81, 5.47, 22.78], [-4.89, 5.6, 16.6], [-5.37, 4.16, 21.77], [-3.39, 5.84, 21.76], [-5.79, 6.65, 21.82], [-4.29, 6.86, 23.83], [-6.22, 5.27, 23.89], [-3.82, 4.42, 23.85]]}}, "run_times": ["r²SCAN relaxation of the crystal's own cell in VASP (8 atoms): 369 s on 16 vCPUs (Intel Xeon).", "r²SCAN relaxation in VASP (176 atoms): 437 s on 32 vCPUs (Intel Xeon).", "a leg of a r²SCAN trajectory in VASP, 17 runs (176 atoms): 502 to 3,730 s each on 32 vCPUs (AMD EPYC, Intel Xeon).", "r²SCAN relaxation after a trajectory, in VASP (176 atoms): 1,307 s on 32 vCPUs (Intel Xeon).", "single points in VASP (r²SCAN, PBEsol, RPBE), 3 runs (176 atoms): 186 to 272 s each on 32 vCPUs (AMD EPYC, Intel Xeon).", "single point in VASP (r²SCAN), 4 runs (176 atoms): 195 to 983 s each on 32 vCPUs (AMD EPYC).", "single points in VASP (r²SCAN, HSE06), 3 runs (176 atoms): 1,151 to 1,565 s each on 32 vCPUs (Intel Xeon).", "r²SCAN single point in VASP, with Bader's charges by critic2 (176 atoms): 209 s on 32 vCPUs (AMD EPYC)."]}